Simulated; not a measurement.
{"formula": "Mg4SnBi", "space_group": "C2/m", "property": "orbital make-up of the electronic states", "method": {"name": "r²SCAN, with Löwdin's projections of the states", "program": "our DFT code", "known_error": "In our tests on 61 crystals, our DFT code and VASP agreed within 0.05 eV on a centre and 1 point on a share nine times in ten, but another choice of orbitals often changes a share by 10 to 60% of itself, and typically moves a centre by 0.1 eV, or by 0.3 for an early metal's d and 0.7 for a metal's p."}, "notes": ["Our DFT code projects the states on free atoms' orbitals, made orthogonal by Löwdin's method, and our own script averages over energy, so counts and shares are approximate.", "A shell's centre is the mean energy of the middle 80% of its filled states, over all its element's atoms, and its marks are the means around their 10% and 90% points. Its count includes its share of the bonds, so a formally empty shell has one too.", "Energies are from the Fermi level, and states are counted down to −17 eV. A shell may have gaps between its marks, so its centre is a mean and needn't be a level. Weight in a distant band can pull a mark far out, and the centre too.", "Densities of states are of both spins, and are converged to about 5%, except beside narrow peaks and in dips. Those at the Fermi level are averaged over about 0.1 eV, so beside a steep edge they take in its tail.", "These states are calculated without spin–orbit coupling, which would split Bi 6p and Sn 5p."], "caution": "Some of these results are doubtful; see the notes after them.", "values": {"filled_shells": {"Sn 5s": {"electrons_per_atom": 1.7, "centre_eV": -8.6, "lower_mark_eV": -9.2, "upper_mark_eV": -5.1}, "Sn 5p": {"electrons_per_atom": 4.5, "centre_eV": -3.21, "lower_mark_eV": -5.2, "upper_mark_eV": -1.8}, "Bi 6s": {"electrons_per_atom": 1.9, "centre_eV": -12.09, "lower_mark_eV": -12.3, "upper_mark_eV": -9.4}, "Bi 6p": {"electrons_per_atom": 4.9, "centre_eV": -3.65, "lower_mark_eV": -5.2, "upper_mark_eV": -2.1}}, "states_at_the_fermi_level_per_eV_per_atom": 0.37, "mean_states_per_eV_per_atom_in_ranges_from_the_fermi_level": {"−1.5 to 0 eV": 0.12, "−0.3 to 0 eV": 0.31, "0 to 0.3 eV": 0.45, "0 to 1.5 eV": 0.51}, "shares_at_the_fermi_level_percent": {"Sn 5p": 6, "Bi 6p": 5, "Bi 6s": 3, "Sn 5s": 2, "the rest": 85}, "states_at_the_fermi_level_per_eV_per_atom_of_its_element": {"Sn 5s": 0.035, "Sn 5p": 0.13, "Bi 6s": 0.058, "Bi 6p": 0.12}}, "structure": {"cell": {"a": 6.84, "b": 6.734, "c": 7.147, "beta": 94.3}, "sites": [["Mg", "8j", 0.2487, 0.2383, 0.7652], ["Sn", "2a", 0, 0, 0], ["Bi", "2d", 0, 0.5, 0.5]], "relaxed_in": "r²SCAN", "starting_structure": "a calculated one from the Alexandria database"}, "ground_state": {"method": "r²SCAN", "program": "our DFT code", "energy_above_hull_meV_per_atom": 89, "magnetic_order": "none"}, "notes_on_the_results": {"notes": ["Within 1.5 eV of the Fermi level the density of states, per eV and atom and averaged over about 0.1 eV, is highest (0.61) at +1.40 eV. Within 1.5 eV of the Fermi level it is lowest (0.025) at −1.10 eV.", "The rest of the states lies in shells that aren't named, such as most elements' outer s, or in no orbital, as between the atoms. At the Fermi level it is so large that the named shells are a poor description. Most metals' empty p shells aren't projected on, so their neighbours' counts and shares take in part of that weight."]}, "run_times": {"this_property": ["Our DFT code, r²SCAN single point with density of states (6 atoms, 320 k-points, 1,764-point k-mesh for the density of states): 19 s on 16 vCPUs (AMD EPYC)."]}}